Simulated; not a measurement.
{"formula": "GeO2", "space_group": "P4_2/mnm", "property": "a dopant's or impurity's charge states, levels and formation energy", "of": {"defect": "P on Ge's site"}, "series": ["Guests on Ge's site in GeO2 (P4_2/mnm)", "P on Ge's site in different crystals"], "results": {"r²SCAN": {"method": {"name": "r²SCAN supercell at one k-point, searched from several starting structures in PBEsol, corrected for its size, and set against HSE06's band edges, with the energies of the states that are stable or nearly so from a larger supercell of 234 atoms", "program": "VASP 6.6.1 for the supercells and the alignment of the band edges, and our DFT code for the host's permittivities, gap in HSE06 and competing phases, with our own scripts for the search, the relaxations and the size correction", "known_error": "As it's run here, 16 levels of single donors were 0.12 eV from measured ones on average, or 39% of their mean depth. It gave no value for 4 more, which may be the harder ones. The tests of the method as it's run here weren't blind: the calculation, and our rules for which values count, were refined after results on those cases had been seen, though nothing was fitted to them. With earlier builds and no larger supercell, a blind test missed our pass mark on 20 donors, whose depths were 0.15 eV from measured ones on average (75% of the mean depth). Formation energies were checked only for 8 interstitial 3d metals in Si, and were 0.43 eV (16%) from measured ones on average, and mostly too low.", "formation_energies": "They are VASP's, all raised by 0.11 eV, which is our DFT code's difference from it on single points at a charge of +1, each with its own elements. That is because VASP's PAW files here are lighter."}, "values": {"host_band_gap_in_HSE06_eV": 3.76, "stable_charges": [1, 0], "further_charges_may_be_stable": true, "transition_levels": [{"charges": "+1/0", "rests_on": "a hydrogen-like model with r²SCAN's band mass", "above_valence_band_eV": 3.73, "below_conduction_band_eV": 0.02, "kind": "shallow donor"}], "formation_energy_with_fermi_level_at_valence_band_top_eV": {"+1": -2.21, "0": 1.53}, "formation_energy_with_fermi_level_in_mid_gap_eV": -0.33, "growth_for_these_energies": {"chemical_potentials_from_elements_at_0_K_eV": {"P": 0.0, "Ge": 0.0}}}, "bader_charges": {"method": "Bader's partition of r²SCAN's density in our DFT code, on VASP's structures and spins, in units of e. They are usually much smaller than formal charges.", "by_the_cell's_charge": {"+1": {"guest": 3.74, "atom_that_it_replaces": 2.61, "nearest_neighbours": [{"element": "O", "count": 6, "mean_charge": -1.39, "in_the_perfect_crystal": -1.3}]}}}, "second_code": {"method": "Our DFT code repeated the stable states in r²SCAN as single points on VASP's structures and spins, with its own PAW files and its own energies of the elements. It then searched each for a lower electronic state, with the spin free and the atoms held. The structures, the band edges, any change in a larger supercell and any hydrogen-like estimate are taken from the first calculation, so those aren't checked.", "formation_energy_from_the_elements_in_mid_gap": {"VASP_eV": -0.44, "dft_eV": -0.33, "difference_as_percent": 24.9}, "search_by_charge": {"+1": "It found no state more than 0.05 eV lower."}}}, "HSE06": {"method": {"name": "HSE06 supercell at one k-point, with the atoms relaxed from where r²SCAN left them after a search in PBEsol, and corrected for its size, with r²SCAN's changes of energy in a larger supercell of 234 atoms", "program": "Our DFT code, after the semilocal runs in VASP 6.6.1, with our own scripts for the search, the relaxations and the size correction", "known_error": "As it's run here, 19 levels of single donors were 0.10 eV from measured ones on average, or 32% of their mean depth. It gave no value for 1 more, which may be the harder ones. The tests of the method as it's run here weren't blind: the calculation, and our rules for which values count, were refined after results on those cases had been seen, though nothing was fitted to them. With an earlier build of VASP, no larger supercell and the atoms held, a blind test missed our pass mark on 20 donors, whose depths were 0.13 eV from measured ones on average (59% of the mean depth)."}, "values": {"host_band_gap_eV": 3.78, "stable_charges": [1, 0], "further_charges_may_be_stable": true, "transition_levels": [{"charges": "+1/0", "rests_on": "a hydrogen-like model with r²SCAN's band mass", "above_valence_band_eV": 3.75, "below_conduction_band_eV": 0.02, "kind": "shallow donor"}]}}, "DD-RSH-CAM": {"method": {"name": "DD-RSH-CAM supercell at one k-point, with the atoms relaxed from where r²SCAN left them after a search in PBEsol, and corrected for its size, with r²SCAN's changes of energy in a larger supercell of 234 atoms", "program": "Our DFT code, after the semilocal runs in VASP 6.6.1, with our own scripts for the search, the relaxations and the size correction", "known_error": "As it's run here, 20 levels of single donors were 0.15 eV from measured ones on average, or 50% of their mean depth, and mostly too deep. The tests of the method as it's run here weren't blind: the calculation, and our rules for which values count, were refined after results on those cases had been seen, though nothing was fitted to them. With an earlier build of VASP, no larger supercell and the atoms held, a blind test missed our pass mark on 17 donors, whose depths were 0.19 eV from measured ones on average (79% of the mean depth)."}, "values": {"host_band_gap_eV": 5.19, "stable_charges": [1, 0], "further_charges_may_be_stable": true, "transition_levels": [{"charges": "+1/0", "rests_on": "a hydrogen-like model with r²SCAN's band mass", "above_valence_band_eV": 5.17, "below_conduction_band_eV": 0.02, "kind": "shallow donor"}]}}}, "agreement": "The functionals r²SCAN, HSE06 and DD-RSH-CAM agree that this defect can turn positive (a donor level), and that it is stable at a charge of +1 and 0. A level counts here however deep it is, and needn't dope the crystal. Further charges may be stable in each. The one level that can be compared is (+1/0): r²SCAN, HSE06 and DD-RSH-CAM make it shallow by the same hydrogen-like model, and differ by 1% of the gap. These results aren't independent: the hybrids start from r²SCAN's structures and spins, or from each other's, and try no other charge, and r²SCAN takes HSE06's band edges.", "formation_energy_from_the_elements_in_mid_gap": {"about": "The guest comes from its element at 0 K, and any atom that it replaces returns to its own, so no compound limits their chemical potentials. The Fermi level is in the middle of HSE06's gap, and each method has its own lowest charge there. The elements have r²SCAN's structures and magnetic orders in each method, but for weak moments and moves worth under 0.05 eV, and any change that r²SCAN found in a larger supercell is added in each. Unless it's noted otherwise, the r²SCAN and rev-vdW-DF2 values are VASP's, shifted by our DFT code's difference from it on single points in r²SCAN. The HSE06 value comes from the same code and supercells as its levels, with no dispersion forces. The rev-vdW-DF2 value comes from single points in VASP on r²SCAN's structures and spins, at each charge within 0.5 eV of the lowest in r²SCAN. HSE06's and rev-vdW-DF2's formation energies haven't been checked against measurements.", "r²SCAN": {"program": "VASP, shifted towards our DFT code", "charge": 1, "energy_eV": -0.33}, "HSE06": {"program": "our DFT code", "charge": 1, "energy_eV": -0.45, "by_charge_with_fermi_level_at_valence_band_top_eV": {"+1": -2.34}}, "rev-vdW-DF2": {"program": "VASP, shifted towards our DFT code", "charge": 1, "energy_eV": -0.9}, "agreement": {"on_the_sign": "they agree", "spread_eV": 0.57, "spread_as_percent_of_the_mean_size": 102}}, "explaining_quantities": {"about": "These are for the first supercell, and the charges that came out stable, except those whose energy is only an estimate. Each functional relaxes from the last one's structure, and stops once it's predicted to gain under 8 meV more (16 in r²SCAN, after its first step), so distances may be a few hundredths of an Å off its own minimum, or still the last one's. One k-point can split bonds that should be equal, by as much as 6% for a soft centre in a narrow gap, and so a splitting of that size doesn't show a real distortion. A guest's move off its site may be false too. Orbitals are Kohn–Sham ones at the supercell's one k-point, which misses the band edges, and count from that functional's own valence-band top with no correction for the cell's charge, so they aren't transition levels. The nearest atoms needn't all be bonded.", "host_band_edges_on_r²SCAN's_structure_with_the_mean_potentials_aligned": {"r²SCAN": {"valence_band_top_eV": 0.0, "conduction_band_bottom_eV": 2.48}, "HSE06": {"valence_band_top_eV": -0.94, "conduction_band_bottom_eV": 2.82}}, "host_static_permittivity_in_r²SCAN_principal_values": [10.5, 14.3, 14.3], "r²SCAN": {"moments_and_shares": "within VASP's atomic spheres", "nearest_atoms_of_the_replaced_atom_Å": {"O": [1.88, 1.88, 1.88, 1.88, 1.9, 1.9]}, "by_charge": {"+1": {"no_atom_moved_in_this_functional": true, "nearest_atoms_Å": {"O": [1.72, 1.72, 1.72, 1.72, 1.78, 1.78]}, "guest_off_its_site_Å": 0.0, "largest_move_of_a_host_atom_Å": 0.16, "the_cell's_moment_μB": 0, "highest_filled_orbital": {"eV": -0.2, "percent_on_the_guest": 0}, "lowest_empty_orbital": {"eV": 3.37, "percent_on_the_guest": 2}}}}, "HSE06": {"moments_and_shares": "Hirshfeld's and Voronoi's, in our DFT code", "nearest_atoms_of_the_replaced_atom_Å": {"O": [1.88, 1.88, 1.88, 1.88, 1.91, 1.91]}, "by_charge": {"+1": {"nearest_atoms_Å": {"O": [1.72, 1.72, 1.72, 1.72, 1.79, 1.79]}, "guest_off_its_site_Å": 0.0, "largest_move_of_a_host_atom_Å": 0.16, "the_cell's_moment_μB": 0, "highest_filled_orbital": {"eV": -0.19, "percent_on_the_guest": 0}, "lowest_empty_orbital": {"eV": 4.74, "percent_on_the_guest": 2}}}}, "DD-RSH-CAM": {"moments_and_shares": "Hirshfeld's and Voronoi's, in our DFT code", "nearest_atoms_of_the_replaced_atom_Å": {"O": [1.87, 1.87, 1.87, 1.87, 1.92, 1.92]}, "by_charge": {"+1": {"nearest_atoms_Å": {"O": [1.71, 1.71, 1.71, 1.71, 1.79, 1.79]}, "guest_off_its_site_Å": 0.0, "largest_move_of_a_host_atom_Å": 0.16, "the_cell's_moment_μB": 0, "highest_filled_orbital": {"eV": -0.2, "percent_on_the_guest": 0}, "lowest_empty_orbital": {"eV": 6.26, "percent_on_the_guest": 2}}}}}, "structure": {"host": {"relaxed_in": "r²SCAN", "relaxed_by": "our DFT code", "cell": {"a": 4.412, "c": 2.87}, "sites": [["Ge", "2a", 0, 0, 0], ["O", "4f", 0.3061, 0.3061, 0]], "starting_structure": "a measured one from the Crystallography Open Database"}, "defect_in_r²SCAN": {"supercell_vectors_Å": [[0.0, 8.823, -5.74], [8.823, 0.0, -5.74], [-8.823, 0.0, -5.74]], "the_16_nearest_atoms_from_the_guest_by_charge_Å": {"+1": [["O", 0.81, -0.81, 1.29], ["O", 0.81, -0.81, -1.29], ["O", -0.81, 0.81, -1.29], ["O", -0.81, 0.81, 1.29], ["O", 1.26, 1.26, 0.0], ["O", -1.26, -1.26, 0.0], ["Ge", 0.0, 0.0, -2.84], ["Ge", 0.0, 0.0, 2.84], ["O", 3.08, -1.35, 0.0], ["O", -1.36, 3.08, 0.0], ["O", -3.08, 1.35, 0.0], ["O", 1.35, -3.08, 0.0], ["Ge", 2.19, 2.19, -1.43], ["Ge", 2.19, 2.19, 1.44], ["Ge", -2.19, -2.19, 1.43], ["Ge", -2.19, -2.19, -1.43]]}}}, "notes": {"on all the methods": ["Charges from +1 to −1 were calculated, in a supercell of 96 atoms whose images lie 10.5 Å apart. There, at one mean-value k-point, away from Γ, VASP relaxed 16 defect structures with PBEsol, and then, with r²SCAN, the best at each charge that the defect held. A relaxation stops, often at its first step in the second functional, once it is predicted to gain under 4 meV more in the first or 8 meV in the second (16 after its first step), and that gain is counted. One that runs out of steps may have up to 50 meV left. The size correction (after Kumagai and Oba) uses a static permittivity of 10.5 to 14.3 by axis. Of the structures in PBEsol, 4 began from random distortions, at a charge of +1. Where PBEsol left other forms near the best there, the lowest few were relaxed in r²SCAN too. That stage found no clearly lower state that is counted.", "At a charge of −1 the extra electrons spread widely from each of the search's usual starting structures that settled in PBEsol, whose conduction band lies too low. So four distorted starting structures were relaxed again at a k-point where that band lies 0.81 eV higher. The lowest structure that kept those electrons localised was relaxed in r²SCAN at the usual k-point, but gave no such state there. A DX centre isn't ruled out.", "Only the nearest neighbours are listed, so longer bonds may be left out.", "Every value leaves out spin–orbit coupling, which in r²SCAN hardly changes the host's gap.", "The host was relaxed with its symmetry kept. On a coarser k-mesh that both codes took, VASP's gap with the supercell's PAW files differs from our DFT code's in HSE06 by −0.042 eV (−1.1%), and in DD-RSH-CAM by −0.134 eV (−2.6%). The conduction-band bottom is set by our DFT code's gap, so depths below it from VASP's cells would change by as much against VASP's own.", "DD-RSH-CAM's share of exact exchange comes from the electronic permittivity in r²SCAN, and wasn't made self-consistent. Fitted to the screening in the random-phase approximation on r²SCAN's bands, its inverse range is 1.53 Å⁻¹.", "The search can still miss a lower structure. In 91 settled defects of a random sample, twelve further random starting structures at each charge that they held lowered the least energy at some Fermi level by over 0.1 eV in 11, in r²SCAN's first supercell. The median of those falls was 0.4 eV (17% of the gap), and the largest 1.9 eV. Counting unstable charges too, 27 of 424 states fell by over 0.1 eV. This record's values include no such further random structures.", "To scale any error here, 0.1 eV is 2.7% of this crystal's gap in HSE06. The tests and other runs of ours that the methods' notes cite mostly used earlier builds of the programs."], "on r²SCAN": ["Aligned by the mean electrostatic potential, HSE06's valence-band top lies 0.94 eV below r²SCAN's, and its conduction-band bottom 0.34 eV above r²SCAN's, whose gap is 2.48 eV with the supercell's settings. Unless it is said below, a deep level stays put while those edges move, so its depth changes by that edge's shift.", "With r²SCAN, VASP also relaxed the states that are stable or nearly so in a larger supercell, of 234 atoms whose images lie 13.5 Å apart, and corrected them likewise. That changed their energies by −0.04 eV at +1. The results include those changes, while the structures are the first cell's. Any other charge takes the change of the nearest one that was repeated. Counting from the valence-band top, the first cell alone gave (+1/0) shallow, about 0.022 eV from the conduction-band bottom by a hydrogen-like model.", "The level (+1/0) is shallow: no deeper state of its electron was found by a search that began in PBEsol, and a hydrogen-like model with a calculated band mass of 0.27 free-electron masses binds it by roughly 0.022 eV.", "At a charge of +1, it has 6 O at 1.72 to 1.78 Å, where Ge had 6 O at 1.88 to 1.91 Å.", "HSE06 often makes so wide a gap too narrow, by a few tenths of an eV or, in the widest, by over 2 eV, so levels may lie further from one edge or both than is given, and one just inside the true gap may be missed. The edges' error also passes into the formation energies of charged states, and of those with a shallow or localised carrier.", "The formation energies count from the elements at 0 K, and not from a real growth, since a compound that limits that is held out so that predictions can be checked on it. So they don't tell how readily the defect forms, and may be below zero."], "on HSE06": ["Our DFT code then relaxed the perfect cell and two of the defect's structures in HSE06, on the same lattice. The perfect cell's atoms moved by up to 0.01 Å, which gained 0.04 eV, and the defect's structures were given the same moves beforehand. The valence-band top and the gap of 3.78 eV are HSE06's by our DFT code for the crystal's own cell, whose atoms were relaxed likewise, but on a k-mesh and with its symmetry kept. That widened the gap by 0.02 eV.", "At each structure's end our DFT code searched for a lower electronic state, with the net spin free. The atoms were held in that search, so it can miss a state that is lower only once they have moved. For the states that count it found none more than 0.03 eV lower.", "With r²SCAN, VASP also relaxed the states that are stable or nearly so in a larger supercell, of 234 atoms whose images lie 13.5 Å apart, and corrected them likewise. That changed their energies by −0.04 eV at +1. HSE06 wasn't run in that cell, and its energies at those charges are given the same changes. Any other charge takes the change of the nearest one that was repeated.", "As the Fermi level rises through the gap, the defect's charge goes from +1 to 0. (+1/0) is shallow: no deeper state of its electron was found, and a hydrogen-like model with a calculated band mass of 0.27 free-electron masses binds it by roughly 0.022 eV. No negative state was found to be stable in the gap.", "Counting from the valence-band top, the study from r²SCAN's energies, in HSE06's gap of 3.76 eV on r²SCAN's structure, has (+1/0) shallow, about 0.022 eV from the conduction-band bottom by a hydrogen-like model.", "At a charge of +1, it has 6 O at 1.72 to 1.79 Å, where Ge had 6 O at 1.87 to 1.92 Å.", "In HSE06 some of the charge is in a band at a charge of 0, so that state is left out.", "The defect's own relaxation in HSE06 gained 0.01 eV at +1.", "These further numbers aren't settled. A state at a charge of 0 isn't counted, since some of the charge is in a band. If it is counted, then by HSE06's own states, at +1 and 0, (+1/0) lies 0.72 eV inside the conduction band. The energy of so spread an electron depends on the cell. At its one k-point, the perfect crystal's lowest empty level lies 1.06 eV above the conduction-band bottom, and the electron gains up to 0.15 eV by exchange with itself.", "A shallow level's depth isn't the hybrid's own, since the model takes the mass and permittivity that the study in r²SCAN used. HSE06 often makes so wide a gap too narrow, by a few tenths of an eV or, in the widest, by over 2 eV, so levels may lie further from one edge or both than is given, and one just inside the true gap may be missed."], "on DD-RSH-CAM": ["Our DFT code then relaxed the perfect cell and two of the defect's structures in DD-RSH-CAM, on the same lattice. The perfect cell's atoms moved by up to 0.01 Å, which gained 0.12 eV, and the defect's structures were given the same moves beforehand. The valence-band top and the gap of 5.19 eV are DD-RSH-CAM's by our DFT code for the crystal's own cell, whose atoms were relaxed likewise, but on a k-mesh and with its symmetry kept. That widened the gap by 0.04 eV. DD-RSH-CAM's share of exact exchange falls from 100% at short range to 25% at long range, which is the inverse of the crystal's electronic permittivity, and is half way between at 0.3 Å.", "At each structure's end our DFT code searched for a lower electronic state, with the net spin free. The atoms were held in that search, so it can miss a state that is lower only once they have moved. For the states that count it found none more than 0.03 eV lower.", "With r²SCAN, VASP also relaxed the states that are stable or nearly so in a larger supercell, of 234 atoms whose images lie 13.5 Å apart, and corrected them likewise. That changed their energies by −0.04 eV at +1. DD-RSH-CAM wasn't run in that cell, and its energies at those charges are given the same changes. Any other charge takes the change of the nearest one that was repeated.", "As the Fermi level rises through the gap, the defect's charge goes from +1 to 0. (+1/0) is shallow: no deeper state of its electron was found, and a hydrogen-like model with a calculated band mass of 0.27 free-electron masses binds it by roughly 0.022 eV. No negative state was found to be stable in the gap.", "Counting from the valence-band top, the study from r²SCAN's energies, in HSE06's gap of 3.8 eV, has (+1/0) shallow, about 0.022 eV from the conduction-band bottom by a hydrogen-like model.", "At a charge of +1, it has 6 O at 1.71 to 1.79 Å, where Ge had 6 O at 1.87 to 1.92 Å.", "In DD-RSH-CAM some of the charge is in a band at a charge of 0, so that state is left out.", "The defect's own relaxation in DD-RSH-CAM gained 0.03 eV at +1.", "These further numbers aren't settled. A state at a charge of 0 isn't counted, since some of the charge is in a band. If it is counted, then by DD-RSH-CAM's own states, at +1 and 0, (+1/0) lies 0.48 eV inside the conduction band. The energy of so spread an electron depends on the cell. At its one k-point, the perfect crystal's lowest empty level lies 1.17 eV above the conduction-band bottom, and the electron gains up to 0.46 eV by exchange with itself.", "A shallow level's depth isn't the hybrid's own, since the model takes the mass and permittivity that the study in r²SCAN used. In our tests on oxides of Zn, Cd or main-group metals, DD-RSH-CAM's gap was usually wider than the measured one, in nine of them by 0.7 eV on average. So this gap may be too wide, and levels may lie nearer one edge or both than is given."]}, "run_times": ["HSE06 single point, with a search for lower states, in our DFT code (96 atoms): 311 s on 8 vCPUs (AMD EPYC).", "HSE06 relaxation, with a search for lower states, in our DFT code, 3 runs (96 atoms): 208 to 1,713 s each on 8 vCPUs (AMD EPYC, Intel Xeon).", "HSE06 band edges of the host in our DFT code (6 atoms): 5 s on 16 vCPUs (AMD EPYC).", "HSE06 relaxation of the host's own cell in our DFT code (6 atoms): 18 s on 8 vCPUs (AMD EPYC).", "HSE06 band edges of the host in our DFT code (6 atoms): 11 s on 8 vCPUs (AMD EPYC).", "DD-RSH-CAM single point, with a search for lower states, in our DFT code (96 atoms): 430 s on 8 vCPUs (AMD EPYC).", "DD-RSH-CAM relaxation, with a search for lower states, in our DFT code, 3 runs (96 atoms): 293 to 1,082 s each on 8 vCPUs (AMD EPYC, Intel Xeon).", "DD-RSH-CAM band edges of the host in our DFT code (6 atoms): 8 s on 16 vCPUs (AMD EPYC).", "DD-RSH-CAM relaxation of the host's own cell in our DFT code (6 atoms): 23 s on 8 vCPUs (AMD EPYC).", "DD-RSH-CAM band edges of the host in our DFT code (6 atoms): 26 s on 8 vCPUs (AMD EPYC).", "HSE06 single point of a reference in our DFT code, 2 runs (2 to 4 atoms): 20 s each on 8 vCPUs (AMD EPYC).", "r²SCAN single point, with a search for lower states, in our DFT code, 2 runs (96 atoms): 49 to 168 s each on 8 vCPUs (AMD EPYC, Intel Xeon).", "r²SCAN single point of a reference in our DFT code, 2 runs (2 to 4 atoms): 3 to 4 s each on 8 vCPUs (AMD EPYC)."]}